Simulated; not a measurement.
{"formula": "Sr4As2O", "space_group": "I4/mmm", "property": "Seebeck coefficient against doping and temperature", "of": {"carriers": "electrons"}, "method": {"name": "Boltzmann equation at a constant relaxation time, on r²SCAN's bands with spin–orbit coupling and without rVV10", "program": "The DFT code and BoltzTraP2 26.3.1", "known_error": "In our only tests with gaps over 1 eV in r²SCAN, on three oxides and TiCoSb, whose gaps reach 2.2 eV, it fell short of all 14 measured coefficients, typically by a third. Our checks add no k-points between the lines that a note describes, so a value can occasionally be off by several times what they show, above all where many bands cross near an edge, as in a supercell."}, "notes": ["Each mass is that of one parabolic band with as many electrons and the same conductivity or Seebeck coefficient.", "The values without an axis are for grains of all orientations side by side.", "While one sign of carrier conducts, the coefficient depends on how the relaxation time changes with energy, and not on its length. The second set of values has scattering in proportion to the density of states, which in doped crystals missed measurements by more, nearly always falling short, and sometimes had the wrong sign.", "The highest power factor is sought among the dopings of 10¹⁷ to 10²¹ per cm³ that give the coefficient the carriers' own sign, and leave the Fermi level within 0.5 eV of the gap.", "Doping only moves the Fermi level in the static crystal's bands, which is crude at 10²¹ per cm³. Phonon drag and polarons are left out, and whether the crystal can be so doped or so heated isn't calculated.", "The remaining notes are on the crystal's structure and ground state.", "The gap in r²SCAN+rVV10 is typically 20 to 30% too narrow, by our tests."], "caution": "Some of these results are doubtful; see the notes after them.", "values": {"net_doping_per_cm3": [1e+18, 1e+19, 1e+20, 1e+21], "seebeck_coefficient_microvolt_per_K": {"300 K": [-357, -172, -51, null], "600 K": [-450, -257, -99, null], "900 K": [-508, -312, -140, null]}, "seebeck_coefficient_with_scattering_by_density_of_states_microvolt_per_K": {"300 K": [-308, -128, -22, null], "600 K": [-394, -202, -49, null], "900 K": [-445, -250, -77, null]}, "seebeck_coefficient_by_axis_microvolt_per_K": {"a": {"300 K": [-356, -171, -51, null], "600 K": [-450, -256, -99, null], "900 K": [-509, -314, -142, null]}, "c": {"300 K": [-361, -176, -52, null], "600 K": [-453, -259, -93, null], "900 K": [-501, -305, -122, null]}}, "conductivity_over_relaxation_time_1e18_per_ohm_m_s": {"300 K": [0.09, 0.88, 7.3, null], "600 K": [0.082, 0.81, 7.0, null], "900 K": [0.074, 0.73, 6.5, null]}, "conductivity_over_relaxation_time_by_axis_1e18_per_ohm_m_s": {"a": {"300 K": [0.12, 1.2, 9.6, null], "600 K": [0.11, 1.1, 9.2, null], "900 K": [0.098, 0.97, 8.6, null]}, "c": {"300 K": [0.032, 0.31, 2.8, null], "600 K": [0.03, 0.3, 2.6, null], "900 K": [0.027, 0.27, 2.3, null]}}, "undoped_seebeck_coefficient_microvolt_per_K": {"900 K": -470}, "undoped_seebeck_coefficient_with_scattering_by_density_of_states_microvolt_per_K": {"900 K": -811}, "undoped_seebeck_coefficient_by_axis_microvolt_per_K": {"a": {"900 K": -486}, "c": {"900 K": -361}}, "undoped_conductivity_over_relaxation_time_1e18_per_ohm_m_s": {"900 K": 0.00071}, "undoped_conductivity_over_relaxation_time_by_axis_1e18_per_ohm_m_s": {"a": {"900 K": 0.00093}, "c": {"900 K": 0.00028}}, "undoped_carriers_of_each_sign_per_cm3": {"900 K": 7400000000000000.0}, "fermi_level_above_the_conduction_band_bottom_eV": {"300 K": [-0.04, 0.03, 0.2, null], "600 K": [-0.14, -0.01, 0.18, null], "900 K": [-0.27, -0.08, 0.16, null]}, "conductivity_mass_in_electron_masses": {"300 K": [0.31, 0.32, 0.38, null], "600 K": [0.34, 0.35, 0.4, null], "900 K": [0.38, 0.38, 0.44, null]}, "seebeck_mass_in_electron_masses": {"300 K": [0.34, 0.35, 0.37, null], "600 K": [0.36, 0.36, 0.38, null], "900 K": [0.37, 0.38, 0.4, null]}, "highest_power_factor_over_relaxation_time_1e10_W_per_m_K2_s": {"300 K": 2.7, "600 K": 7.2, "900 K": 13}, "doping_at_that_power_factor_per_cm3": {"300 K": 2e+19, "600 K": 5e+19, "900 K": 1e+20}, "seebeck_coefficient_at_that_power_factor_microvolt_per_K": {"300 K": -135, "600 K": -138, "900 K": -142}, "gap_of_these_bands_eV": 1.47}, "structure": {"cell": {"a": 4.827, "c": 16.284}, "sites": [["Sr", "4c", 0, 0.5, 0], ["Sr", "4e", 0, 0, 0.1731], ["As", "4e", 0, 0, 0.364], ["O", "2a", 0, 0, 0]], "relaxed_in": "r²SCAN+rVV10", "starting_structure": "a calculated one from the Materials Project"}, "ground_state": {"method": "r²SCAN+rVV10", "program": "dft", "energy_above_hull_meV_per_atom": 0, "magnetic_order": "none"}, "notes_on_the_results": {"notes": ["The bands have a gap of 1.47 eV, against a gap of 1.55 eV without spin–orbit coupling.", "Within 0.3 eV of their bottom, the conduction bands have minima at the zone-boundary point k = (0, 0, 1) (one valley). Here k is in the reciprocal axes of the conventional cell. Valleys with a barrier of under 15 meV between them count as one. Where two bands cross, the interpolation can make the crossing look like a valley.", "The sums count the calculated bands' states within 1.2 eV of the band edges, with BoltzTraP2's limit on the Fermi function's argument (fd._FD_XMAX) set to 60. For the second set, our script finds the mean squared velocity at each energy in bins of 0.005 meV, on up to eight randomly shifted k-meshes.", "BoltzTraP2 interpolated the bands from 186 k-points that symmetry leaves distinct, and misses further points near the edges by about 1 meV. The crystal's lattice planes lie up to 8.1 Å apart, so each k-point near a band edge was put on a line of 12 across the zone, at right angles to those planes. As a check, the sums were repeated with lines of half as many, and with a Fourier series that is smoother from one line to the next, each time with other random shifts. That changes the given tables of Seebeck coefficients and conductivities by 1% or less, with a coefficient's size taken as at least 86 μV/K and at most 500.", "The undoped values hang on the gap, and the coefficient above all on the assumption that electrons and holes have the same relaxation time. At 900 K they hold only for a perfect crystal, since a real one's defects can outnumber so few carriers. At 300 and 600 K so few carriers cross the gap that they aren't given.", "A null Seebeck coefficient at one doping is where the Fermi level would lie over 0.5 eV beyond the gap, which wasn't calculated."]}, "run_times": {"this_property": ["r²SCAN single point, 2 runs (7 atoms): 6 s (75 k-points) and 7 s (243 k-points) on 4 vCPUs (AMD EPYC).", "r²SCAN single point with band energies, 2 runs (7 atoms, 75 k-points): 6 s (bands at 6 k-points) and 13 s (bands at 39 k-points) on 4 vCPUs (AMD EPYC).", "r²SCAN+SOC single point with band energies, 3 runs (7 atoms, 75 k-points): from 8 s (bands at 30 k-points) to 13 s (bands at 43 k-points) on 16 vCPUs (AMD EPYC), summing to 31 s.", "r²SCAN+SOC single point with band energies (7 atoms, 75 k-points, bands at 118 k-points): 87 s on 4 vCPUs (Intel Xeon).", "BoltzTraP2, band interpolation and Boltzmann transport, 3 runs (7 atoms, 9 bands): from 10 s (119 irreducible k-points) to 16 s (186 irreducible k-points) on 4 vCPUs (AMD EPYC), summing to 40 s.", "BoltzTraP2, band interpolation and search for valleys (7 atoms, 9 bands, 74 irreducible k-points): 2 s on 4 vCPUs (Intel Xeon).", "Together these used 19 vCPU-minutes."]}}